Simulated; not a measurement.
{"formula": "Sr2MoO4", "space_group": "Immm", "property": "vacancy", "of": {"defect": "O vacancy", "charge": 0}, "method": {"name": "r²SCAN+U (U = 2.7 eV on Mo) supercell, relaxed in a fixed cell", "program": "dft"}, "notes": ["An element's sites are numbered in the order in which the structure lists them.", "The remaining notes are on the crystal's structure and ground state.", "r²SCAN+U can choose the wrong magnetic order, or give one to a crystal that really has none.", "With a U, an order of the d orbitals can distort a crystal far more than it really does."], "caution": "The crystal's structure or ground state is in some doubt; see the notes after the results.", "structure": {"cell": {"a": 3.889, "b": 4.014, "c": 12.822}, "sites": [["Sr", "4i", 0, 0, 0.3517], ["Mo", "2a", 0, 0, 0], ["O", "2b", 0, 0.5, 0.5], ["O", "2d", 0.5, 0, 0.5], ["O", "4i", 0, 0, 0.1632]], "relaxed_in": "r²SCAN+U (U = 2.7 eV on Mo)", "starting_structure": "a calculated one from the Materials Project"}, "values": {"formation_energy_with_its_atom_put_in_its_element_eV": null, "element_as": null, "change_of_net_moment_muB": null}, "ground_state": {"method": "r²SCAN+U", "program": "dft", "energy_above_hull_meV_per_atom": 7, "magnetic_order": "antiferromagnetic", "kind_of_order_is_decided_in_this_method": false}, "notes_on_the_results": {"notes": ["Its energy isn't settled. Its run on the final, finer k-points didn't finish, which leaves only its energy on the relaxation's. The crystal itself has a lower form, into which the defect lets it relax. With the atom put back, the supercell of 84 atoms relaxes to 5 meV per atom under the crystal, or 0.43 eV in all. There O has moved furthest, by 0.06 Å, and to within 0.1 Å the space group is Immm. In a metal, so small a gain may come from the sampling of k-points. In a supercell of 84 atoms that repeats every 10.6 Å, the calculation gave 4.94 eV for the vacancy on O1, against O₂'s fitted energy. The vacancy is set against the supercell relaxed without it, which lies 0.43 eV under the undistorted crystal. A lone vacancy's energy in this crystal may be very different, so nothing here counts as a value. A learned potential (PET-OMat) gave DFT its first guess.", "The remaining notes are on the crystal's structure and ground state.", "The crystal's relaxation began in space group I4/mmm with 7 atoms in the primitive cell, and didn't keep that symmetry.", "The magnetic order is undecided, since the states that were compared may fill their orbitals differently.", "Against the structure on which the magnetic orders were first compared, the lowest one's relaxation strains the crystal by up to 1.7%.", "The crystal comes out as a metal with its U, which suits insulators: a U favours moments, and an order of charges or orbitals that would open a gap can be missed."]}, "run_times": {"this_property": ["The learned potential PET-OMat, relaxations of a supercell with a vacancy (83 atoms, 3 defect positions): 65 s on 16 vCPUs (AMD EPYC).", "r²SCAN+U relaxation in a fixed cell, with its SCF unconverged, 3 runs (16 k-points, spin-polarised): from 7.7 min to 26 min (both of those: 83 atoms) on 16 vCPUs, summing to 47 min.", "r²SCAN+U relaxation in a fixed cell, 3 runs (16 k-points, spin-polarised): from 63 min (83 atoms, 12 steps) to 84 min (84 atoms, 13 steps) on 32 vCPUs (AMD EPYC), summing to 3.7 h.", "r²SCAN+U single point, 4 runs (spin-polarised): from 48 s (14 atoms, 96 k-points) to 7.4 min (83 atoms, 16 k-points) on 16 vCPUs, summing to 17 min.", "r²SCAN+U single point (84 atoms, 16 k-points, spin-polarised): 8.9 min on 32 vCPUs (AMD EPYC).", "r²SCAN+U single point, with its SCF unconverged, 2 runs (83 atoms, 144 k-points, spin-polarised): 74 min to 2.2 h each on 32 vCPUs (AMD EPYC).", "r²SCAN+U single point, with its SCF unconverged (84 atoms, 16 k-points, spin-polarised): 10 min on 16 vCPUs (Intel Xeon).", "r²SCAN+U single point, out of memory (83 atoms, 144 k-points, spin-polarised): 21 s on 32 vCPUs (AMD EPYC).", "Together these used 253 vCPU-hours.", "Its runs, timed or not, include those on the perfect crystal, but not any shared ones behind its element's energy."]}}